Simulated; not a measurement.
{"formula": "Ra(OH)At·4H2O", "space_group": "P-1", "property": "electric field gradients and quadrupole couplings", "method": {"name": "r²SCAN+rVV10", "program": "dft", "known_error": "In our tests on 74 crystals, 83 quadrupole couplings of various elements lay typically 10% from the measured ones, and within 25% four times in five, though small ones can be far off."}, "notes": ["The gradients are for atoms at rest. Vzz is the tensor's principal value of largest size. A coupling is the size of eQVzz/h, for the isotope's tabulated quadrupole moment Q (Stone, IAEA, INDC(NDS)-0833, 2021). A site's number counts its element's sites in the structure's order.", "Spin–orbit coupling is left out, which can move the gradients at and beside At. In our tests it moved some heavy elements' by next to nothing, and Bi's in Bi₂Se₃ by over half.", "We haven't compared a gradient at Ra and At with measurement, so the known error doesn't cover it.", "Our tests had no ²H. Where water or a CH₃, NH₃ or NH₄ group turns, a measured coupling is an average, and can be far smaller.", "The remaining notes are on the crystal's structure and ground state.", "Nearly all the compounds of At and Ra from which the hull is built are copies of like elements' compounds, so a missing competing phase is likelier than usual.", "Spin–orbit coupling, left out unless a result names it, is strong in At. In our r²SCAN tests it raised four astatides' formation energies by 0.2 eV per At atom, lowered KAtF₄'s by as much, and narrowed the astatides' gaps by up to 0.9 eV.", "The gap in r²SCAN+rVV10 is typically 20 to 30% too narrow, by our tests.", "With spin–orbit coupling a gap in r²SCAN+rVV10 is usually too narrow, so it needn't be nearer the real one than the gap without."], "caution": "Some of these results are doubtful; see the notes after them.", "structure": {"cell": {"a": 6.357, "b": 8.214, "c": 8.176, "alpha": 90.89, "beta": 89.87, "gamma": 73.25}, "sites": [["Ra", "2i", 0.175, 0.2206, 0.4637], ["O", "2i", 0.1685, 0.9234, 0.6532], ["O", "2i", 0.1881, 0.5088, 0.665], ["O", "2i", 0.2194, 0.6543, 0.3275], ["O", "2i", 0.4314, 0.8935, 0.3351], ["O", "2i", 0.496, 0.3498, 0.3177], ["H", "2i", 0.1409, 0.9636, 0.7659], ["H", "2i", 0.1563, 0.6651, 0.2182], ["H", "2i", 0.1643, 0.4786, 0.7765], ["H", "2i", 0.3011, 0.8201, 0.6599], ["H", "2i", 0.3153, 0.5604, 0.6729], ["H", "2i", 0.3301, 0.5371, 0.3288], ["H", "2i", 0.3555, 0.8035, 0.3323], ["H", "2i", 0.4741, 0.3306, 0.2025], ["H", "2i", 0.489, 0.8937, 0.2247], ["At", "2i", 0.1674, 0.2142, -0.0027]], "relaxed_in": "r²SCAN+rVV10", "starting_structure": "a guess, made by putting other elements into another crystal's structure, with its cell estimated from like compounds, by learned potentials and a fit to DFT's volumes"}, "values": {"sites": {"Ra": {"Vzz_1e21_V_per_m2": 20.5, "asymmetry": 0.2}, "O1": {"Vzz_1e21_V_per_m2": -12.8, "asymmetry": 0.9, "Vzz_axis": "at 90° to the line to its nearest atom, an H", "isotope": "17O", "quadrupole_coupling_size_MHz": 7.92, "highest_NQR_line_MHz": 2.13}, "O2": {"Vzz_1e21_V_per_m2": -12.7, "asymmetry": 0.9, "Vzz_axis": "at 90° to the line to its nearest atom, an H", "isotope": "17O", "quadrupole_coupling_size_MHz": 7.84, "highest_NQR_line_MHz": 2.11}, "O3": {"Vzz_1e21_V_per_m2": -11.9, "asymmetry": 0.95, "Vzz_axis": "at 89° to the line to its nearest atom, an H", "isotope": "17O", "quadrupole_coupling_size_MHz": 7.37, "highest_NQR_line_MHz": 1.97}, "O4": {"Vzz_1e21_V_per_m2": -13.2, "asymmetry": 0.86, "Vzz_axis": "at 90° to the line to its nearest atom, an H", "isotope": "17O", "quadrupole_coupling_size_MHz": 8.16, "highest_NQR_line_MHz": 2.21}, "O5": {"Vzz_1e21_V_per_m2": 12.1, "asymmetry": 0.22, "Vzz_axis": "towards a neighbouring H", "isotope": "17O", "quadrupole_coupling_size_MHz": 7.51, "highest_NQR_line_MHz": 2.23}, "H1": {"Vzz_1e21_V_per_m2": 3.98, "asymmetry": 0.1, "isotope": "2H", "quadrupole_coupling_size_MHz": 0.275, "highest_NQR_line_MHz": 0.213}, "H2": {"Vzz_1e21_V_per_m2": 3.85, "asymmetry": 0.09, "isotope": "2H", "quadrupole_coupling_size_MHz": 0.266, "highest_NQR_line_MHz": 0.206}, "H3": {"Vzz_1e21_V_per_m2": 4.02, "asymmetry": 0.1, "isotope": "2H", "quadrupole_coupling_size_MHz": 0.278, "highest_NQR_line_MHz": 0.215}, "H4": {"Vzz_1e21_V_per_m2": 2.35, "asymmetry": 0.17, "isotope": "2H", "quadrupole_coupling_size_MHz": 0.163, "highest_NQR_line_MHz": 0.129}, "H5": {"Vzz_1e21_V_per_m2": 2.17, "asymmetry": 0.17, "isotope": "2H", "quadrupole_coupling_size_MHz": 0.15, "highest_NQR_line_MHz": 0.119}, "H6": {"Vzz_1e21_V_per_m2": 2.22, "asymmetry": 0.16, "isotope": "2H", "quadrupole_coupling_size_MHz": 0.153, "highest_NQR_line_MHz": 0.121}, "H7": {"Vzz_1e21_V_per_m2": 2.95, "asymmetry": 0.14, "isotope": "2H", "quadrupole_coupling_size_MHz": 0.204, "highest_NQR_line_MHz": 0.16}, "H8": {"Vzz_1e21_V_per_m2": 4.27, "asymmetry": 0.02, "isotope": "2H", "quadrupole_coupling_size_MHz": 0.295, "highest_NQR_line_MHz": 0.223}, "H9": {"Vzz_1e21_V_per_m2": 3.92, "asymmetry": 0.11, "isotope": "2H", "quadrupole_coupling_size_MHz": 0.271, "highest_NQR_line_MHz": 0.21}, "At": {"Vzz_1e21_V_per_m2": 10.1, "asymmetry": 0.66}}}, "ground_state": {"method": "r²SCAN+rVV10", "program": "dft", "energy_above_hull_meV_per_atom": 0, "magnetic_order": "none"}, "notes_on_the_results": {"notes": ["By Löwdin's projections, O1's p orbital along the axis of Vzz holds 1.90 electrons, and the two across it 1.57 each on average; O2's p orbital along the axis of Vzz holds 1.90 electrons, and the two across it 1.57 each on average; O4's p orbital along the axis of Vzz holds 1.90 electrons, and the two across it 1.56 each on average. These counts move charge from anions to cations, so they compare only between sites with like neighbours, and to about 0.03 electron. In our tests such counts followed large changes of a gradient, but not always those of about 10%.", "Where the asymmetry is near 1, Vzz's sign and axis say little."]}, "run_times": {"this_property": ["r²SCAN+rVV10 single point with electric field gradients (32 atoms, 120 k-points): 39 s on 16 vCPUs (Intel Xeon).", "r²SCAN+rVV10 single point (32 atoms, 120 k-points): 43 s on 16 vCPUs (Intel Xeon).", "Together these used 22 vCPU-minutes."]}}